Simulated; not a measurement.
{"formula": "Zr3O3N2", "space_group": "Cm", "property": "electric field gradients and quadrupole couplings", "method": {"name": "r²SCAN", "program": "dft", "known_error": "In our tests on 74 crystals, 83 quadrupole couplings of various elements lay typically 10% from the measured ones, and within 25% four times in five, though small ones can be far off."}, "notes": ["The gradients are for atoms at rest. Vzz is the tensor's principal value of largest size. A coupling is the size of eQVzz/h, for the isotope's tabulated quadrupole moment Q (Stone, IAEA, INDC(NDS)-0833, 2021). A site's number counts its element's sites in the structure's order.", "The remaining notes are on the crystal's structure and ground state.", "The gap in r²SCAN is typically 20 to 30% too narrow, by our tests."], "caution": "Some of these results are doubtful; see the notes after them.", "values": {"sites": {"Zr1": {"Vzz_1e21_V_per_m2": 3.5, "asymmetry": 0.55, "isotope": "91Zr", "quadrupole_coupling_size_MHz": 14.9, "highest_NQR_line_MHz": 4.24}, "Zr2": {"Vzz_1e21_V_per_m2": -4.67, "asymmetry": 0.77, "isotope": "91Zr", "quadrupole_coupling_size_MHz": 19.9, "highest_NQR_line_MHz": 5.45}, "Zr3": {"Vzz_1e21_V_per_m2": -11.8, "asymmetry": 0.7, "isotope": "91Zr", "quadrupole_coupling_size_MHz": 50.4, "highest_NQR_line_MHz": 14.0}, "Zr4": {"Vzz_1e21_V_per_m2": -5.87, "asymmetry": 0.87, "isotope": "91Zr", "quadrupole_coupling_size_MHz": 25.0, "highest_NQR_line_MHz": 6.74}, "Zr5": {"Vzz_1e21_V_per_m2": 10.5, "asymmetry": 0.05, "isotope": "91Zr", "quadrupole_coupling_size_MHz": 44.7, "highest_NQR_line_MHz": 13.4}, "Zr6": {"Vzz_1e21_V_per_m2": 7.06, "asymmetry": 0.48, "isotope": "91Zr", "quadrupole_coupling_size_MHz": 30.0, "highest_NQR_line_MHz": 8.66}, "O1": {"Vzz_1e21_V_per_m2": 0.176, "asymmetry": 0.16, "isotope": "17O", "quadrupole_coupling_size_MHz": 0.109, "highest_NQR_line_MHz": 0.032}, "O2": {"Vzz_1e21_V_per_m2": -0.29, "asymmetry": 0.23, "isotope": "17O", "quadrupole_coupling_size_MHz": 0.18, "highest_NQR_line_MHz": 0.053}, "O3": {"Vzz_1e21_V_per_m2": -1.23, "asymmetry": 0.46, "isotope": "17O", "quadrupole_coupling_size_MHz": 0.762, "highest_NQR_line_MHz": 0.22}, "O4": {"Vzz_1e21_V_per_m2": -0.94, "asymmetry": 0.22, "isotope": "17O", "quadrupole_coupling_size_MHz": 0.582, "highest_NQR_line_MHz": 0.173}, "O5": {"Vzz_1e21_V_per_m2": -1.63, "asymmetry": 0.58, "isotope": "17O", "quadrupole_coupling_size_MHz": 1.01, "highest_NQR_line_MHz": 0.287}, "O6": {"Vzz_1e21_V_per_m2": -1.74, "asymmetry": 0.23, "isotope": "17O", "quadrupole_coupling_size_MHz": 1.08, "highest_NQR_line_MHz": 0.32}, "N1": {"Vzz_1e21_V_per_m2": 0.92, "asymmetry": 0.75, "Vzz_axis": "at 89° to its shortest bond (to Zr)", "isotope": "14N", "quadrupole_coupling_size_MHz": 0.453, "highest_NQR_line_MHz": 0.425}, "N2": {"Vzz_1e21_V_per_m2": 0.53, "asymmetry": 0.73, "Vzz_axis": "towards a neighbouring Zr", "isotope": "14N", "quadrupole_coupling_size_MHz": 0.26, "highest_NQR_line_MHz": 0.243}, "N3": {"Vzz_1e21_V_per_m2": 1.12, "asymmetry": 0.7, "Vzz_axis": "towards a neighbouring Zr", "isotope": "14N", "quadrupole_coupling_size_MHz": 0.553, "highest_NQR_line_MHz": 0.511}, "N4": {"Vzz_1e21_V_per_m2": -0.62, "asymmetry": 0.73, "Vzz_axis": "at 83° to its shortest bond (to Zr)", "isotope": "14N", "quadrupole_coupling_size_MHz": 0.308, "highest_NQR_line_MHz": 0.288}}}, "structure": {"cell": {"a": 10.598, "b": 4.053, "c": 10.655, "beta": 90.39}, "sites": [["Zr", "2a", 0, 0, 0], ["Zr", "2a", 0.0025, 0, 0.3707], ["Zr", "2a", 0.0472, 0, 0.6823], ["Zr", "2a", 0.665, 0, 0.1903], ["Zr", "2a", 0.7147, 0, 0.4939], ["Zr", "2a", 0.7172, 0, 0.8711], ["O", "2a", 0.5504, 0, 0.0058], ["O", "2a", 0.6103, 0, 0.6866], ["O", "2a", 0.8093, 0, 0.0461], ["O", "2a", 0.8124, 0, 0.3188], ["O", "2a", 0.8975, 0, 0.8156], ["O", "2a", 0.9018, 0, 0.5502], ["N", "2a", 0.0934, 0, 0.1784], ["N", "2a", 0.153, 0, 0.8607], ["N", "2a", 0.1578, 0, 0.5159], ["N", "2a", 0.5596, 0, 0.3595]], "relaxed_in": "r²SCAN", "starting_structure": "a calculated one from the Materials Project"}, "ground_state": {"method": "r²SCAN", "program": "dft", "energy_above_hull_meV_per_atom": 3, "magnetic_order": "none"}, "notes_on_the_results": {"notes": ["By Löwdin's projections, N1's p orbital along the axis of Vzz holds 1.45 electrons, and the two across it 1.44 each on average; N3's p orbital along the axis of Vzz holds 1.43 electrons, and the two across it 1.44 each on average; N4's p orbital along the axis of Vzz holds 1.46 electrons, and the two across it 1.41 each on average. These counts move charge from anions to cations, so they compare only between sites with like neighbours, and to about 0.03 electron. So small an imbalance says little about the gradient.", "Where the asymmetry is near 1, Vzz's sign and axis say little."]}, "run_times": {"this_property": ["r²SCAN single point with electric field gradients (16 atoms, 160 k-points): 10 s on 16 vCPUs (AMD EPYC).", "r²SCAN single point (16 atoms, 160 k-points): 11 s on 16 vCPUs (AMD EPYC).", "Together these used 5.6 vCPU-minutes."]}}